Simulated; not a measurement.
{"formula": "Na3PuO4", "space_group": "Cmmm", "property": "effective masses", "method": {"name": "r²SCAN without spin–orbit coupling or phonons, as the bare bands' conductivity masses, averaged over each edge's carriers at 300 K", "program": "Our DFT code and BoltzTraP2 26.3.1"}, "notes": ["A carrier's mass is the harmonic mean over directions.", "The distance to the next band is the least at one k-point, among the states within 0.1 eV of the edge.", "The moments are held in their order, which a real crystal may have lost at 300 K. Another order, even of nearly the same energy, can halve or double a heavy mass.", "Values are capped at 50 mₑ. A heavier mass is only rough, and the interpolation's noise can make it far too light.", "In reality an actinide's 5f bands are much changed by spin–orbit coupling and by correlation, which are left out, so the figures for any edge that is made of them are only a rough guide.", "The remaining notes are on the crystal's structure and ground state.", "A partly filled 5f shell has several states in r²SCAN, and a calculation can end in one that is up to 0.1 eV per atom above the lowest, with another gap and another ranking of the magnetic orders.", "r²SCAN puts the filled 5f levels of plutonium too high and the empty ones too low, so the real gap may be much wider than r²SCAN's, as it was by 1.5 to 2 eV in our tests of three dioxides.", "r²SCAN can choose the wrong magnetic order, or give one to a crystal that really has none."], "caution": "Some of these results are doubtful; see the notes after them.", "structure": {"cell": {"a": 6.683, "b": 9.291, "c": 3.43}, "sites": [["Na", "2a", 0, 0, 0], ["Na", "4f", 0.25, 0.25, 0.5], ["Pu", "2b", 0.5, 0, 0], ["O", "4h", 0.2751, 0, 0.5], ["O", "4i", 0, 0.289, 0]], "relaxed_in": "r²SCAN", "starting_structure": "a calculated one from the Alexandria database"}, "values": {"electron_mass_mₑ": 15, "electron_masses_by_direction_mₑ": {"along b": 7.5, "along a": 18, "along c": "over 50"}, "electron_density_of_states_mass_mₑ": 12, "effective_density_of_conduction_states_at_300_K_per_cm3": 1e+21, "distance_to_the_next_conduction_band_of_its_spin_eV": 0.12, "hole_mass_mₑ": 8.9, "hole_masses_by_direction_mₑ": {"along c": 3.1, "along a": "over 50", "along b": "over 50"}, "hole_density_of_states_mass_mₑ": 16, "effective_density_of_valence_states_at_300_K_per_cm3": 1.7e+21, "distance_to_the_next_valence_band_of_its_spin_eV": 0.0}, "ground_state": {"method": "r²SCAN", "program": "our DFT code", "energy_above_hull_meV_per_atom": 8, "magnetic_order": "antiferromagnetic"}, "repeats": [{"of": "a calculation of effective masses", "report": ["Carrier masses, on the structure that our DFT code relaxed, by BoltzTraP2 on VASP's bands in r²SCAN without spin–orbit coupling, whose gap is 1.23 eV. They are averaged over the carriers in all of a band edge's valleys at 300 K, with one relaxation time.", "Electrons: 7.39 mₑ along b, 18.3 along a and 70 along c, with a harmonic mean of 14.7. Their density-of-states mass, with all bands and valleys, is 11.4 mₑ. At the edge's own wavevector, the next band of its spin lies 0.28 eV higher. Among the states within 0.1 eV of the edge, that vertical distance falls to about 0.12 eV.", "Holes: 3.38 mₑ along c, 83 along a and 190 along b, with a harmonic mean of 9.58. Their density-of-states mass, with all bands and valleys, is 17.2 mₑ. At the edge's own wavevector, the next band of its spin lies 0.11 eV lower. Among the states within 0.1 eV of the edge, that vertical distance falls to zero.", "A mass over 50 mₑ is only rough, and the interpolation's noise can make it far too light.", "The magnetic cell is twice as large as the crystal's primitive cell. That folds the bands, so the next band can be the same one, brought from another wavevector.", "Each run chooses its own uniform k-mesh, which here has 216 points, so part of any difference from another run may be the mesh's.", "In reality an actinide's 5f bands are much changed by spin–orbit coupling and by correlation, which are left out, so the figures for any edge that is made of them are only a rough guide."], "run_times": {"this_calculation": ["BoltzTraP2, band interpolation and Boltzmann transport (16 atoms, 10 bands, 225 irreducible k-points): 8 s on 4 vCPUs (AMD EPYC)."]}}], "notes_on_the_results": {"notes": ["Electrons: 7.45 mₑ along b, 18.5 along a and 83 along c, with a harmonic mean of 15.0. Their density-of-states mass, with all bands and valleys, is 11.7 mₑ. At the edge's own wavevector, the next band of its spin lies 0.28 eV higher. Among the states within 0.1 eV of the edge, that vertical distance falls to about 0.12 eV.", "Holes: 3.13 mₑ along c, 73 along a and 190 along b, with a harmonic mean of 8.86. Their density-of-states mass, with all bands and valleys, is 16.4 mₑ. At the edge's own wavevector, the next band of its spin lies 0.12 eV lower. Among the states within 0.1 eV of the edge, that vertical distance falls to zero.", "The gap of these bands, 1.23 eV, is well under HSE06's, 3.14, so their edges may be other states than the real ones, or have other shapes.", "The magnetic cell is twice as large as the crystal's primitive cell. That folds the bands, so the next band can be the same one, brought from another wavevector.", "The remaining notes are on the crystal's structure and ground state.", "The crystal lies 8 meV per atom above another structure of this formula, in space group Fmmm.", "The ground state's moments on plutonium are the spins alone, without the orbital moments that spin–orbit coupling brings. The real moments on plutonium, and their order, may be quite different, or they may vanish."], "on_the_method": {"known_error": "We have no test on magnets or on bands as narrow as its electrons' and holes', whose masses depend strongly on the functional, and whose real carriers often hop as small polarons."}}, "run_times": {"this_property": ["Our DFT code, r²SCAN single point with band energies, 5 runs (16 atoms, 192 k-points, spin-polarised): from 26 s (bands at 1 k-point) to 55 s (bands at 229 k-points) on 16 vCPUs (Intel Xeon), summing to 3.3 min.", "BoltzTraP2, band interpolation and Boltzmann transport (16 atoms, 10 bands, 239 irreducible k-points): 6 s on 4 vCPUs (AMD EPYC).", "Together these used 53 vCPU-minutes."]}}